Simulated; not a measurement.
{"formula": "K3PtH5", "space_group": "P4/mbm", "property": "Seebeck coefficient against doping and temperature", "of": {"carriers": "electrons"}, "method": {"name": "Boltzmann equation at a constant relaxation time, on HSE06's bands with spin–orbit coupling, as our own script fitted them to its levels and r²SCAN's", "program": "The DFT code and BoltzTraP2 26.3.1", "known_error": "In our only tests with gaps over 1 eV in r²SCAN, on three oxides and TiCoSb, whose gaps reach 2.2 eV, it fell short of all 14 measured coefficients, typically by a third."}, "notes": ["BoltzTraP2 interpolated the bands from 113 k-points that symmetry leaves distinct, and misses further points near the edges by about 3 meV.", "Each mass is that of one parabolic band with as many electrons and the same conductivity or Seebeck coefficient.", "The values without an axis are for grains of all orientations side by side.", "While one sign of carrier conducts, the coefficient depends on how the relaxation time changes with energy, and not on its length. The second set of values has scattering in proportion to the density of states, which in doped crystals missed measurements by more, nearly always falling short, and sometimes had the wrong sign.", "The highest power factor is sought among the dopings of 10¹⁷ to 10²¹ per cm³ that give the coefficient the carriers' own sign, and leave the Fermi level within 0.5 eV of the gap.", "Doping only moves the Fermi level in the static crystal's bands, which is crude at 10²¹ per cm³. Phonon drag and polarons are left out, and whether the crystal can be so doped or so heated isn't calculated.", "The remaining notes are on the crystal's structure and ground state.", "The gap in r²SCAN is typically 20 to 30% too narrow, by our tests."], "values": {"net_doping_per_cm3": [1e+18, 1e+19, 1e+20, 1e+21], "seebeck_coefficient_microvolt_per_K": {"300 K": [-641, -443, -250, -78], "600 K": [-715, -516, -319, -128], "900 K": [-750, -552, -354, -158]}, "seebeck_coefficient_with_scattering_by_density_of_states_microvolt_per_K": {"300 K": [-575, -378, -194, -53], "600 K": [-672, -474, -278, -100], "900 K": [-718, -519, -322, -132]}, "seebeck_coefficient_by_axis_microvolt_per_K": {"a": {"300 K": [-637, -439, -246, -72], "600 K": [-708, -510, -312, -121], "900 K": [-744, -546, -347, -152]}, "c": {"300 K": [-650, -452, -259, -89], "600 K": [-728, -529, -332, -140], "900 K": [-761, -563, -364, -167]}}, "conductivity_over_relaxation_time_1e18_per_ohm_m_s": {"300 K": [0.024, 0.24, 2.4, 20], "600 K": [0.02, 0.2, 1.9, 17], "900 K": [0.016, 0.16, 1.6, 14]}, "conductivity_over_relaxation_time_by_axis_1e18_per_ohm_m_s": {"a": {"300 K": [0.025, 0.24, 2.4, 19], "600 K": [0.019, 0.19, 1.9, 16], "900 K": [0.015, 0.15, 1.5, 13]}, "c": {"300 K": [0.023, 0.23, 2.3, 21], "600 K": [0.021, 0.21, 2.0, 19], "900 K": [0.018, 0.18, 1.8, 16]}}, "fermi_level_above_the_conduction_band_bottom_eV": {"300 K": [-0.13, -0.07, 0.0, 0.1], "600 K": [-0.31, -0.19, -0.07, 0.08], "900 K": [-0.52, -0.34, -0.16, 0.05]}, "conductivity_mass_in_electron_masses": {"300 K": [1.2, 1.2, 1.2, 1.4], "600 K": [1.4, 1.4, 1.5, 1.7], "900 K": [1.7, 1.7, 1.8, 2.0]}, "seebeck_mass_in_electron_masses": {"300 K": [3.1, 3.1, 3.2, 2.7], "600 K": [2.8, 2.8, 2.7, 2.5], "900 K": [2.4, 2.4, 2.4, 2.2]}, "highest_power_factor_over_relaxation_time_1e10_W_per_m_K2_s": {"300 K": 18, "600 K": 31, "900 K": 36}, "doping_at_that_power_factor_per_cm3": {"300 K": 3e+20, "600 K": 5e+20, "900 K": 7e+20}, "seebeck_coefficient_at_that_power_factor_microvolt_per_K": {"300 K": -160, "600 K": -180, "900 K": -187}, "gap_of_these_bands_eV": 4.14}, "structure": {"cell": {"a": 7.356, "c": 5.719}, "sites": [["K", "2a", 0, 0, 0], ["K", "4h", 0.1833, 0.6833, 0.5], ["Pt", "2d", 0, 0.5, 0], ["H", "2b", 0, 0, 0.5], ["H", "8k", 0.3869, 0.8869, 0.2011]], "relaxed_in": "r²SCAN", "starting_structure": "a calculated one from the Materials Project"}, "ground_state": {"method": "r²SCAN", "program": "dft", "energy_above_hull_meV_per_atom": 4, "magnetic_order": "none"}, "notes_on_the_results": {"notes": ["The bands are r²SCAN's, corrected by a fit to HSE06's own levels at 48 k-points. Near the edges the fit misses a point that is left out of it by about 10 meV, on average.", "The bands have a gap of 4.14 eV, against a gap of 3.45 eV in r²SCAN with spin–orbit coupling.", "Within 0.3 eV of their bottom, the conduction bands have minima at a point near k = (0.29, 0.29, 0) (4 valleys). Here k is in the reciprocal axes of the conventional cell. Valleys with a barrier of under 15 meV between them count as one."]}, "run_times": {"this_property": ["r²SCAN+SOC single point with band energies, 4 runs (18 atoms, 36 k-points): from 9 s (bands at 6 k-points) to 35 s (bands at 86 k-points) on 16 vCPUs (AMD EPYC), summing to 76 s.", "Gaussian-process model of a hybrid's correction to the bands, 4 runs: 2 s each on 4 vCPUs (Intel Xeon), summing to 8 s.", "HSE06+SOC single point with band energies, 3 runs (18 atoms, 3×3×3 k-mesh, light settings): from 79 s (bands at 12 k-points) to 2.0 min (bands at 18 k-points) on 16 vCPUs, summing to 4.8 min.", "BoltzTraP2, band interpolation and Boltzmann transport (18 atoms, 11 bands, 113 irreducible k-points): 7 s on 4 vCPUs (Intel Xeon).", "BoltzTraP2, band interpolation and search for valleys (18 atoms, 11 bands, 113 irreducible k-points): 3 s on 4 vCPUs (Intel Xeon).", "Together these used 97 vCPU-minutes."]}}